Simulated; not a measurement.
{"formula": "KAmAsS4", "space_group": "P2_1/m", "property": "refractive index and optical absorption", "method": {"name": "r²SCAN+rVV10 by independent particles, moved to HSE06's gap, without excitons, local fields, phonons or spin–orbit coupling", "program": "dft", "known_error": "In our test on PbTe, whose gap spin–orbit coupling nearly closes, this method falsely made it a solar cell of 28% efficiency."}, "notes": ["Spin–orbit coupling, which is left out, splits a partly filled f shell, and may change the gap and this spectrum markedly.", "The onsets share the error of HSE06's gap. We have no test on such magnets, and in our tests on four magnetic dioxides of actinides HSE06 missed the measured gap by 0.3 eV on average.", "The remaining notes are on the crystal's structure and ground state.", "Nearly all the compounds of Am from which the hull is built are copies of like elements' compounds, so a missing competing phase is likelier than usual.", "A partly filled 5f shell has several states in r²SCAN, and a calculation can end in one that is up to 0.1 eV per atom above the lowest, with another gap and another ranking of the magnetic orders. In our tests against measurement, r²SCAN bound trivalent americium too weakly, by about 0.8 eV for each Am atom, and tetravalent by 0.4. So it can make americium divalent where it really isn't.", "The ground state's moments on americium are the spins alone, without the orbital moments that spin–orbit coupling brings. In trivalent americium, the usual kind, the orbital moment cancels the spin, so americium may really have no moment.", "r²SCAN puts the filled 5f levels of americium too high and the empty ones too low, so the real gap may be much wider than r²SCAN's.", "With spin–orbit coupling a gap in r²SCAN+rVV10 is usually too narrow, so it needn't be nearer the real one than the gap without.", "r²SCAN+rVV10 can choose the wrong magnetic order, or give one to a crystal that really has none."], "caution": "Some of these results are doubtful; see the notes after them.", "values": {"refractive_index_at_long_wavelengths": 2.75, "electronic_permittivity": 7.57, "refractive_index_at_589_nm": 1.92, "refractive_index_at_589_nm_by_polarisation": {"along b": 1.59, "at 8° from a": 1.98, "nearly perpendicular to the ab plane": 2.15}, "birefringence_at_long_wavelengths": 0.567, "birefringence_at_589_nm": 0.556, "abbe_number": null, "onset_of_direct_absorption_at_1_per_μm_eV": 0.98, "onset_above_band_gap_eV": 0.05, "onset_of_direct_absorption_at_10_per_μm_eV": 1.16, "direct_absorption_at_589_nm_per_μm": 0.19, "efficiency_of_an_ideal_solar_cell_0.5_μm_thick_by_direct_absorption_percent": 24.6}, "structure": {"cell": {"a": 6.656, "b": 6.651, "c": 8.576, "beta": 107.71}, "sites": [["K", "2e", 0.2279, 0.25, 0.4327], ["Am", "2e", 0.2745, 0.25, 0.9497], ["As", "2e", 0.7104, 0.25, 0.8067], ["S", "2e", 0.8977, 0.25, 0.0645], ["S", "2e", 0.915, 0.25, 0.6516], ["S", "4f", 0.5039, 0.0086, 0.2336]], "relaxed_in": "r²SCAN+rVV10", "starting_structure": "a guess, made by putting other elements into another crystal's structure, with its cell estimated from like compounds, by learned potentials and a fit to DFT's volumes"}, "ground_state": {"method": "r²SCAN+rVV10", "program": "dft", "energy_above_hull_meV_per_atom": 78, "magnetic_order": "antiferromagnetic"}, "notes_on_the_results": {"notes": ["Spin–orbit coupling takes much of r²SCAN+rVV10's gap, so this spectrum, which lacks it, may be far from the real one.", "Every transition is moved up by 0.71 eV, which makes the least direct gap 0.94 eV, as in HSE06. That is also its band gap, to within 0.02 eV.", "The transition across r²SCAN+rVV10's least direct gap is forbidden or nearly so: its Kane energy 2|p|²/m is under 0.01 eV. No transition at that point up to 3.0 eV higher has a mean Kane energy of 1 eV.", "Some polarisation reaches 1 per μm at 0.94 eV, and at 1.10 eV all of them do, a spread of 0.16 eV. The first polarisation lies at 24° from a and the last at 45° from c, 81° apart.", "Up to 8 eV, the mean ε₂, smoothed by 0.1 eV, has peaks of 9.6 at 1.3 eV, 2.8 at 4.4 eV and 9.1 at 7.5 eV.", "Light of 589 nm lies above the direct gap, so the index there is the real part of a complex one, which we haven't tested and which can change fast with the wavelength. The mean index rises by 0.9222 from 656 to 486 nm, for an Abbe number of 1.0, which doesn't count, since the crystal absorbs at or near those wavelengths.", "Sunlight (AM1.5G) offers 51.7 mA/cm² above the band gap of 0.93 eV, of which a film 500 nm thick on a mirror, with no reflection at its front, absorbs 41.7. With only the radiative loss of a perfect absorber with that gap, a film's efficiency would be 24.6%. That is as uncertain as the absorption near the edge.", "The shift exceeds the gap that it corrects, so the strength of the absorption near the edge is uncertain. Where that absorption is strong, the index is uncertain too, even at long wavelengths. In a magnet one shift for all transitions is crude, and those within an ion's own shell, which colour many such crystals, are missing. Its magnetic order, with its orbitals, has less symmetry than the given structure, and so adds to any difference between polarisations. Domains, or warmth, would average that part out. Local fields, which are strong in a molecule or a molecular ion, would lower the index most along its bonds, and can halve the birefringence. With Am, spin–orbit coupling could lower the edge by anything from almost nothing to about 1.2 eV, and no value from this spectrum is corrected for that. If p, d or f levels of Am form a band edge, spin–orbit coupling mixes them, which can brighten a weak or forbidden transition, though not one that parity forbids, and can shrink the spread between polarisations. r²SCAN+rVV10 misplaces the f levels of Am, so the transitions from or to them are unreliable."]}, "run_times": {"this_property": ["HSE06 single point with band energies, 2 runs (28 atoms, 12 k-points, bands at 7 k-points, spin-polarised): 19 to 20 min each on 32 vCPUs (Intel Xeon).", "PBEsol+U single point (28 atoms, 6 k-points, spin-polarised): 40 s on 4 vCPUs (Intel Xeon).", "HSE06 single point (28 atoms, 12 k-points, spin-polarised): 9.7 min on 32 vCPUs (Intel Xeon).", "r²SCAN+rVV10 single point with independent-particle optics, 2 runs (28 atoms, 144 k-points, spin-polarised): 7.1 min (1 k-point for the optics, 83 empty bands) and 2.9 h (179 empty bands, k·p interpolation between the k-points) on 16 vCPUs (Intel Xeon).", "Together these used 74 vCPU-hours."]}}